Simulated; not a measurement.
{"material": "amorphous SiO₂/largely crystalline HfO₂ with an oxide layer of Sn, at 10.9×10¹⁴ cations/cm²", "family": "thinner and thicker dipole layers between amorphous silica and largely crystalline hafnia", "design": {"dopant": "Sn", "codopant": null, "share": 50, "cations": 12}, "added_cations_1e14_per_cm2": {"Sn": 10.88}, "method": "Learned potentials made this structure. NEP89 quenched the two films, and PET-MAD relaxed them, and then, with every mass set to 25 u, melted the middle of the stack at 5000 K, held it at 3200 K for 4.5 ps, cooled it to 1400 K in 9 ps and then to 100 K, and relaxed it. r²SCAN at 500 eV (PAW, Γ point, dipole correction) then relaxed it for up to 12 steps, towards 0.12 eV/Å. Atoms tagged 0 stayed where the potentials put them, and those tagged 2 moved as one body. The undoped stacks' and crystalline oxides' values were calculated beforehand in the DFT code, with the same PAW files. A threshold shift is the vacuum step of a blank, which is the same stack with a layer of HfO₂, less this stack's. The blank's layer has as many cations as this one. What HSE06 adds to the blank is taken from a blank with eight. No cell was tested for whether bonds still join the silica to the hafnia.", "check_against_measurements": "At this dose the method failed its check. With La, Al and Y, mean shifts from the blank were 0.37 V off, where predicting no shift gives 0.29, though the three came out in the measured order. From the stack with no layer, which wasn't the check's zero, they were 0.20 V off. The measured values were interpolated or scaled from other doses, and the other elements and quantities are unchecked at this one. No measured shift was compared for Sn.", "limits": "There is no silicon channel, gate metal or fixed charge, and the layer was put at the interface by hand. The potentials have no explicit long-range electrostatics. PET-MAD's energies favour large dipoles more than r²SCAN's do, so it probably exaggerates differences between layers. The slab's free faces can set its gap. The melt's height is fixed by an assumed volume for each oxide, which the added thickness mostly repeats.", "note": "This is one small glass. Its step scatters from glass to glass by 0.6 to 1.2 V, depending on the layer, so only the mean of many is a prediction. A state's shares are as the DFT code divides it among the atoms, and another division would give other shares.", "zero_of_the_shifts": "The blank only adds HfO₂ to HfO₂, which should shift nothing, yet its vacuum step lies 0.41 ± 0.05 V from that of the stack with no layer, for an unknown cause. So the zero of these shifts is unsure by about that much, and those from the blank were mostly more negative than the measured ones.", "threshold_shift_of_all_cells_V": {"mean": 0.073, "standard_error": 0.07, "cells": 122, "mean_from_the_stack_with_no_layer": 0.473}, "r2SCAN": {"vacuum_step_hafnia_less_silica_eV": -3.388, "slab_gap_eV": 1.396, "highest_filled_state_shares": {"O": 0.96, "Si": 0.01, "Hf": 0.0, "Sn": 0.03}, "lowest_empty_state_shares": {"O": 0.6, "Si": 0.01, "Hf": 0.03, "Sn": 0.36}, "threshold_shift_V": 1.578, "largest_force_left_eV_per_angstrom": 1.826, "dopants": {"Sn": {"effective_coordination_number": 4.6, "oxygen_bond_angstrom": 2.02, "share_of_its_oxygens_on_Si": 0.41, "share_of_its_oxygens_on_Hf": 0.37}}, "Si_O_Si_bridges": 39, "oxygens_on_one_Si": 18, "O_O_bonds": 0}, "structure_from_the_learned_potentials": {"cell_angstrom": [10.5, 10.5, 31.0], "elements": "O Si Si Si O O O Si O O O Si Si O Si O Si Si Si O Si O O Si O O O Si Si O O O O O Si O O Si O O Si O O O O Si O O Si O O O O Si O Si O O O Si Si O O Si O O O O O O O O Hf O O Hf O O O O Hf O O Hf Hf O Hf O O O Hf O Hf O O O O O Hf O Hf O O O Hf O O Hf O O Hf Hf O O Hf O O O O Hf Hf O O O O Hf O Hf O O Hf O O O Hf O O O Hf O Hf O O Hf O O O O O O O Sn Sn O O O Sn O O Sn O O Sn O O Sn O Sn O O O Sn O Sn Sn Sn O O Sn O", "tags": "111000111110010001101110010110011100010110000011001010110000011100100001212122111212211222111112212121112212111121222211221111222212112222221121111111111111111111111111111111111111", "positions_angstrom": [[6.303, 1.651, 12.947], [3.529, 4.975, 11.328], [6.395, 7.379, 9.283], [1.159, 3.825, 6.111], [6.919, 7.622, 6.127], [6.469, 1.469, 6.348], [9.923, 6.428, 11.411], [0.481, 5.229, 11.33], [10.336, 8.967, 12.263], [7.457, 10.481, 11.228], [5.487, 8.487, 9.979], [8.874, 3.632, 6.436], [10.361, 4.846, 8.612], [3.312, 4.295, 12.797], [3.841, 4.795, 5.915], [1.033, 4.197, 7.698], [7.846, 0.888, 7.025], [8.12, 1.004, 10.131], [4.332, 9.582, 10.242], [4.77, 3.497, 5.516], [6.324, 5.86, 11.689], [9.713, 0.757, 10.194], [5.552, 1.033, 18.26], [8.081, 8.376, 7.01], [1.217, 0.791, 8.348], [7.135, 6.825, 12.715], [1.856, 8.238, 7.528], [6.065, 0.358, 12.044], [0.516, 0.004, 9.593], [8.982, 2.022, 6.73], [10.392, 9.069, 8.98], [8.367, 4.142, 13.821], [6.996, 6.267, 10.247], [4.694, 6.108, 11.471], [2.26, 1.358, 7.245], [3.602, 4.779, 7.514], [3.718, 9.927, 8.738], [9.081, 3.157, 18.198], [2.317, 4.683, 5.322], [7.78, 2.516, 10.472], [3.154, 4.577, 14.413], [7.567, 8.204, 8.57], [1.594, 2.268, 6.096], [10.159, 4.002, 5.485], [4.715, 6.122, 5.593], [6.066, 3.047, 6.399], [2.041, 5.596, 11.018], [4.97, 0.466, 10.81], [0.318, 7.854, 8.004], [0.245, 6.421, 8.777], [1.418, 0.173, 10.942], [8.157, 9.908, 6.469], [0.352, 4.39, 12.728], [4.162, 3.597, 8.456], [10.318, 2.409, 17.434], [4.006, 9.018, 13.07], [7.372, 3.883, 5.874], [3.384, 2.216, 8.057], [7.768, 0.681, 8.611], [3.17, 9.232, 7.362], [5.41, 7.195, 6.603], [3.922, 4.008, 10.023], [6.392, 4.312, 11.984], [9.845, 4.685, 13.975], [5.585, 6.609, 8.118], [2.811, 0.039, 6.468], [3.521, 8.897, 11.496], [9.612, 7.793, 6.883], [8.996, 4.578, 7.759], [4.389, 8.449, 6.671], [5.712, 3.369, 7.971], [0.026, 4.171, 15.373], [4.279, 0.012, 25.249], [9.271, 7.063, 16.89], [5.752, 0.013, 23.864], [3.254, 10.315, 21.486], [2.987, 8.77, 25.621], [8.272, 7.012, 23.67], [0.901, 5.517, 17.891], [4.093, 9.491, 19.63], [0.641, 1.86, 20.369], [8.275, 3.512, 23.671], [6.857, 0.081, 20.231], [4.279, 3.513, 25.252], [6.863, 5.266, 24.156], [3.65, 9.426, 16.623], [0.815, 5.44, 19.86], [5.746, 7.014, 23.862], [0.18, 1.762, 25.672], [0.18, 8.764, 25.674], [5.874, 1.995, 20.026], [7.179, 8.69, 21.978], [8.509, 3.566, 21.581], [9.673, 1.756, 21.734], [4.414, 5.207, 21.864], [3.026, 0.014, 23.663], [5.427, 8.762, 25.677], [1.872, 8.665, 21.891], [9.531, 3.512, 25.252], [6.718, 7.211, 16.165], [1.613, 5.267, 24.15], [9.478, 10.492, 19.677], [1.8, 3.504, 20.025], [1.863, 1.879, 22.037], [1.616, 1.765, 24.149], [0.495, 7.016, 23.859], [4.791, 6.997, 20.111], [6.866, 1.763, 24.157], [4.356, 1.511, 21.326], [1.912, 5.303, 21.923], [5.938, 8.606, 20.329], [8.698, 6.954, 21.573], [5.751, 3.514, 23.865], [9.743, 5.191, 21.524], [1.616, 8.765, 24.147], [0.5, 0.015, 23.858], [0.178, 5.264, 25.675], [5.425, 5.264, 25.678], [2.671, 3.186, 15.106], [3.214, 3.529, 21.503], [9.529, 7.014, 25.252], [8.277, 0.007, 23.671], [7.194, 5.283, 22.076], [1.237, 8.813, 18.278], [4.573, 3.574, 19.942], [8.414, 0.068, 21.584], [3.024, 3.515, 23.668], [9.534, 0.011, 25.251], [8.238, 5.266, 25.625], [8.24, 1.765, 25.626], [7.554, 6.366, 17.966], [2.984, 5.269, 25.621], [4.49, 8.771, 21.966], [7.126, 1.81, 22.022], [6.865, 8.764, 24.155], [3.02, 7.023, 23.666], [0.499, 3.516, 23.859], [2.988, 1.766, 25.62], [4.276, 7.015, 25.25], [5.428, 1.763, 25.678], [3.33, 6.978, 21.596], [3.678, 6.795, 17.201], [8.238, 8.763, 25.628], [5.812, 5.211, 20.317], [4.638, 4.984, 14.984], [8.462, 10.233, 16.541], [2.91, 9.954, 13.819], [9.652, 8.891, 21.726], [1.644, 0.138, 20.195], [9.413, 1.858, 12.817], [7.902, 2.035, 18.404], [0.624, 6.328, 16.086], [8.43, 8.444, 15.773], [2.162, 5.81, 14.875], [10.442, 4.262, 10.104], [6.995, 8.659, 18.497], [4.81, 6.826, 15.597], [2.18, 1.021, 16.679], [10.071, 7.109, 19.985], [4.442, 0.982, 16.468], [0.675, 8.309, 15.565], [9.754, 3.378, 19.718], [9.006, 7.577, 12.713], [8.553, 4.61, 17.774], [7.384, 6.759, 20.041], [7.714, 2.922, 12.42], [0.661, 0.737, 14.548], [0.454, 8.942, 20.116], [2.271, 6.896, 19.855], [5.954, 5.393, 18.304], [8.309, 8.96, 13.963], [0.099, 0.368, 12.524], [9.795, 6.319, 14.289], [3.132, 8.288, 18.32], [0.978, 2.402, 15.782], [7.732, 0.047, 18.303], [5.493, 9.701, 13.021], [4.198, 7.674, 13.946], [1.9, 9.833, 15.522], [7.112, 3.614, 20.182]]}, "structure_after_r2SCAN": {"cell_angstrom": [10.5, 10.5, 31.0], "elements": "O Si Si Si O O O Si O O O Si Si O Si O Si Si Si O Si O O Si O O O Si Si O O O O O Si O O Si O O Si O O O O Si O O Si O O O O Si O Si O O O Si Si O O Si O O O O O O O O Hf O O Hf O O O O Hf O O Hf Hf O Hf O O O Hf O Hf O O O O O Hf O Hf O O O Hf O O Hf O O Hf Hf O O Hf O O O O Hf Hf O O O O Hf O Hf O O Hf O O O Hf O O O Hf O Hf O O Hf O O O O O O O Sn Sn O O O Sn O O Sn O O Sn O O Sn O Sn O O O Sn O Sn Sn Sn O O Sn O", "tags": "111000111110010001101110010110011100010110000011001010110000011100100001212122111212211222111112212121112212111121222211221111222212112222221121111111111111111111111111111111111111", "positions_angstrom": [[6.312, 1.544, 12.98], [3.506, 4.885, 11.328], [6.399, 7.374, 9.269], [1.159, 3.825, 6.111], [6.919, 7.622, 6.127], [6.469, 1.469, 6.348], [9.852, 6.328, 11.44], [0.454, 5.163, 11.329], [10.293, 8.885, 12.269], [7.47, 10.43, 11.215], [5.525, 8.498, 9.977], [8.874, 3.632, 6.436], [10.361, 4.846, 8.612], [3.322, 4.072, 12.739], [3.841, 4.795, 5.915], [1.033, 4.197, 7.698], [7.846, 0.888, 7.025], [8.124, 0.964, 10.122], [4.341, 9.559, 10.206], [4.77, 3.497, 5.516], [6.297, 5.785, 11.684], [9.722, 0.685, 10.234], [5.455, 1.553, 18.041], [8.081, 8.376, 7.01], [1.217, 0.791, 8.348], [7.054, 6.732, 12.799], [1.856, 8.238, 7.528], [6.074, 0.284, 12.027], [0.548, -0.024, 9.565], [8.982, 2.022, 6.73], [10.392, 9.069, 8.98], [8.33, 4.056, 13.883], [6.986, 6.301, 10.294], [4.667, 6.017, 11.534], [2.26, 1.358, 7.245], [3.602, 4.779, 7.514], [3.718, 9.927, 8.738], [9.3, 3.158, 18.017], [2.317, 4.683, 5.322], [7.854, 2.473, 10.528], [3.279, 4.403, 14.334], [7.567, 8.204, 8.57], [1.594, 2.268, 6.096], [10.159, 4.002, 5.485], [4.715, 6.122, 5.593], [6.066, 3.047, 6.399], [2.018, 5.544, 11.107], [4.956, 0.434, 10.832], [0.318, 7.854, 8.004], [0.245, 6.421, 8.777], [1.437, 0.12, 10.928], [8.157, 9.908, 6.469], [0.284, 4.288, 12.705], [4.162, 3.597, 8.456], [10.557, 2.336, 17.378], [4.068, 8.91, 12.948], [7.372, 3.883, 5.874], [3.384, 2.216, 8.057], [7.768, 0.681, 8.611], [3.17, 9.232, 7.362], [5.41, 7.195, 6.603], [3.908, 3.98, 10.019], [6.427, 4.238, 11.949], [9.802, 4.608, 13.949], [5.585, 6.609, 8.118], [2.811, 0.039, 6.468], [3.533, 8.793, 11.413], [9.612, 7.793, 6.883], [8.996, 4.578, 7.759], [4.389, 8.449, 6.671], [5.712, 3.369, 7.971], [0.075, 4.086, 15.309], [4.583, 0.1, 25.02], [9.61, 7.044, 16.922], [6.056, 0.101, 23.635], [3.544, 10.462, 21.3], [3.291, 8.858, 25.392], [8.576, 7.099, 23.441], [1.135, 5.454, 17.754], [4.352, 9.585, 19.174], [0.927, 1.915, 20.124], [8.579, 3.6, 23.442], [7.21, 0.171, 19.911], [4.583, 3.601, 25.023], [7.167, 5.353, 23.927], [3.779, 9.278, 16.424], [1.043, 5.427, 19.698], [6.05, 7.102, 23.633], [0.484, 1.85, 25.443], [0.484, 8.852, 25.446], [6.232, 2.122, 19.816], [7.471, 8.792, 21.708], [8.806, 3.654, 21.373], [9.98, 1.826, 21.522], [4.714, 5.39, 21.664], [3.33, 0.102, 23.434], [5.731, 8.849, 25.448], [2.168, 8.748, 21.614], [9.835, 3.6, 25.023], [7.062, 7.07, 15.934], [1.917, 5.355, 23.921], [9.923, 10.595, 19.506], [2.083, 3.54, 19.827], [2.193, 1.91, 21.799], [1.92, 1.853, 23.92], [0.799, 7.104, 23.63], [5.046, 7.153, 19.748], [7.17, 1.851, 23.928], [4.716, 1.531, 21.073], [2.197, 5.35, 21.74], [6.308, 8.72, 20.002], [8.989, 7.053, 21.339], [6.055, 3.602, 23.636], [10.014, 5.266, 21.297], [1.92, 8.853, 23.919], [0.804, 0.102, 23.63], [0.482, 5.352, 25.446], [5.729, 5.352, 25.449], [2.808, 3.056, 15.151], [3.48, 3.655, 21.313], [9.833, 7.101, 25.023], [8.581, 0.095, 23.442], [7.499, 5.396, 21.839], [1.678, 8.749, 18.148], [4.898, 3.679, 19.871], [8.72, 0.154, 21.377], [3.328, 3.603, 23.439], [9.838, 0.099, 25.022], [8.542, 5.353, 25.396], [8.544, 1.853, 25.398], [7.792, 6.306, 17.661], [3.288, 5.357, 25.392], [4.788, 8.899, 21.582], [7.433, 1.896, 21.768], [7.169, 8.851, 23.926], [3.324, 7.11, 23.437], [0.803, 3.603, 23.63], [3.292, 1.854, 25.392], [4.58, 7.103, 25.021], [5.732, 1.851, 25.449], [3.643, 7.075, 21.38], [4.043, 6.616, 16.824], [8.542, 8.85, 25.399], [6.107, 5.324, 20.126], [4.807, 4.799, 14.778], [9.225, 10.21, 16.43], [2.984, 9.896, 13.647], [9.955, 8.997, 21.499], [2.051, 0.27, 19.86], [9.412, 1.772, 12.939], [8.11, 2.011, 18.228], [0.795, 6.139, 15.912], [9.048, 8.432, 15.654], [2.269, 5.635, 14.729], [10.453, 4.222, 10.091], [7.323, 8.839, 18.148], [5.234, 6.64, 15.23], [2.11, 0.845, 16.693], [10.421, 7.194, 19.83], [3.921, 0.486, 17.619], [0.794, 8.206, 15.44], [9.998, 3.437, 19.519], [8.906, 7.528, 12.643], [8.763, 4.548, 17.481], [7.667, 6.908, 19.769], [7.695, 2.834, 12.462], [0.764, 0.663, 14.48], [0.849, 8.988, 19.939], [2.612, 6.753, 19.659], [6.189, 5.388, 18.139], [8.291, 8.904, 13.969], [0.019, 0.305, 12.375], [9.817, 6.245, 14.285], [3.471, 7.878, 18.117], [1.052, 2.325, 15.618], [8.375, 0.044, 18.094], [5.554, 9.56, 12.947], [4.181, 7.603, 13.897], [2.024, 9.73, 15.292], [7.442, 3.749, 19.938]]}, "run_times": ["melt and quench of 2 cells with the learned potential PET-MAD, 64 runs (180 atoms): 2,368 to 6,278 s each on 4 vCPUs (AMD EPYC, Intel Xeon).", "r²SCAN relaxation, 126 runs (180 atoms): 95 to 953 s each on 16 vCPUs (AMD EPYC, Intel Xeon).", "HSE06 single point, 4 runs (180 atoms): 495 to 912 s each on 16 vCPUs (AMD EPYC, Intel Xeon)."]}